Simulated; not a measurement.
{"formula": "C12H6F2N2O2", "space_group": "P-1", "property": "Bader charges", "method": {"name": "r²SCAN+rVV10, with Bader's analysis of the density", "program": "our DFT code", "known_error": "In our tests on over 100 crystals, our DFT code's and VASP's mean charges of an element differed by 0.01 e in the median, and by about 0.3 e at most, in perchlorates, where our DFT code's match a calculation with all the electrons."}, "notes": ["Sites are numbered by element in the order of the structure's list, and are given only where an element's atoms differ by 0.05 e or more.", "A Bader charge is not an oxidation state: in a salt it's usually smaller, and in an alloy it also counts how the atoms share the space.", "Our own script averages the atoms' charges, and gives any maximum of the density on a bond between two like atoms of a non-metal or metalloid to those atoms.", "The remaining notes are on the crystal's structure and ground state.", "In a crystal of molecules, the gap in r²SCAN+rVV10 was typically 35 to 45% narrower than by G₀W₀ in our tests."], "structure": {"cell": {"a": 7.443, "b": 7.358, "c": 8.911, "alpha": 94.96, "beta": 93.92, "gamma": 95.36}, "sites": [["C", "2i", 0.0609, 0.1353, 0.2703], ["C", "2i", 0.0633, 0.2467, 0.0205], ["C", "2i", 0.0933, 0.6122, 0.2901], ["C", "2i", 0.0869, 0.3702, 0.757], ["C", "2i", 0.1242, 0.8864, 0.7296], ["C", "2i", 0.1273, 0.7781, 0.981], ["C", "2i", 0.1501, 0.1976, 0.1512], ["C", "2i", 0.1608, 0.3131, 0.8973], ["C", "2i", 0.2167, 0.842, 0.8615], ["C", "2i", 0.2304, 0.4177, 0.6718], ["C", "2i", 0.3463, 0.3299, 0.888], ["C", "2i", 0.3552, 0.1363, 0.327], ["H", "2i", 0.1926, 0.9371, 0.6361], ["H", "2i", 0.2073, 0.7468, 0.0796], ["H", "2i", 0.231, 0.4693, 0.5623], ["H", "2i", 0.363, 0.86, 0.8713], ["H", "2i", 0.4532, 0.3004, 0.9669], ["H", "2i", 0.5109, 0.4095, 0.7153], ["O", "2i", 0.1884, 0.0999, 0.3821], ["O", "2i", 0.3344, 0.2021, 0.1865], ["N", "2i", 0.2419, 0.595, 0.3299], ["N", "2i", 0.384, 0.3922, 0.7525], ["F", "2i", 0.4417, 0.9831, 0.3161], ["F", "2i", 0.4622, 0.2579, 0.4221]], "relaxed_in": "r²SCAN+rVV10", "starting_structure": "a measured one from the Crystallography Open Database"}, "values": {"mean_charges_e": {"C": 0.44, "H": 0.17, "O": -1.12, "N": -1.35, "F": -0.67}, "charges_of_unlike_sites_e": {"C1": 0.41, "C2": 0.08, "C3": 0.91, "C4": 0.12, "C5": 0.05, "C6": -0.03, "C7": 0.44, "C8": 0.03, "C9": -0.01, "C10": 0.49, "C11": 0.41, "C12": 2.38, "H1": 0.11, "H2": 0.06, "H3": 0.15, "H4": 0.06, "H5": 0.11, "H6": 0.53}, "mean_basin_volumes_Å3": {"C": 9.3, "H": 5.7, "O": 14.1, "N": 17.6, "F": 15.3}}, "ground_state": {"method": "r²SCAN+rVV10", "program": "our DFT code", "energy_above_hull_meV_per_atom": 323, "magnetic_order": "none"}, "notes_on_the_results": {"notes": ["The remaining notes are on the crystal's structure and ground state.", "Its volume ends 8% smaller than in the measured structure from which it began. The calculation leaves out thermal and zero-point expansion."]}, "run_times": {"this_property": ["Our DFT code, r²SCAN+rVV10 single point with Bader charges (48 atoms, 90 k-points): 32 s on 16 vCPUs (AMD EPYC)."]}}